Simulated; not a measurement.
{"formula": "HoCoC", "space_group": "P4_2/mmc", "property": "altermagnetism and spin splitting", "method": {"name": "r²SCAN", "program": "our DFT code", "known_error": "Its classing of a given order agreed with a second analysis for all 137 antiferromagnets in our tests, so it is as sure as the calculated order and structure."}, "notes": ["In the calculated order, spins are opposed in half of the Co–Co pairs at 3.42 Å and in half at 3.62 Å. The real crystal's pattern can be another.", "The class leaves out the moments of the 4f electrons that are held in the core, and so holds only while those have no order of their own.", "The remaining notes are on the crystal's structure and ground state.", "Ho is calculated as trivalent, with its 4f electrons held in the core, so their moment and levels are left out. Its PAW file is pslibrary's, regenerated with an added f projector that was set by agreement with VASP.", "r²SCAN can give a metal moments that are too large, or that the real one lacks, and can choose the wrong order."], "values": {"is_altermagnet_without_4f_moments": false, "largest_spin_moment_within_a_sphere_without_4f_moments_μB": 1.32, "best_other_order_less_best_altermagnet_meV_per_magnetic_atom": -137}, "structure": {"cell": {"a": 3.619, "c": 6.843}, "sites": [["Ho", "2e", 0, 0, 0.25], ["Co", "2b", 0.5, 0.5, 0], ["C", "2c", 0, 0.5, 0]], "relaxed_in": "r²SCAN", "starting_structure": "a calculated one from the Materials Project"}, "ground_state": {"method": "r²SCAN", "program": "our DFT code", "energy_above_hull_meV_per_atom": 0, "magnetic_order_without_4f_moments": "antiferromagnetic"}, "notes_on_the_results": {"notes": ["It isn't an altermagnet, since a translation takes one spin's atoms to the other's, which makes the two spins' bands the same at every k-point. Of the orders that were searched, the best altermagnet lies 137 meV per Co higher. That compares the best order of each sort on the structure and k-points of the search's rougher runs, and so leaves out what each gains by relaxing."]}}